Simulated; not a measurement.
{"formula": "KSnCl2F", "space_group": "P2_1/m", "property": "electric field gradients and quadrupole couplings", "method": {"name": "r²SCAN+rVV10", "program": "dft", "known_error": "In our tests on 74 crystals, 83 quadrupole couplings of various elements lay typically 10% from the measured ones, and within 25% four times in five, though small ones can be far off."}, "notes": ["The gradients are for atoms at rest. Vzz is the tensor's principal value of largest size. A coupling is the size of eQVzz/h, for the isotope's tabulated quadrupole moment Q (Stone, IAEA, INDC(NDS)-0833, 2021). A site's number counts its element's sites in the structure's order.", "Spin–orbit coupling is left out, which can move the gradients at and beside Sn. In our tests it moved some heavy elements' by next to nothing, and Bi's in Bi₂Se₃ by over half.", "The remaining notes are on the crystal's structure and ground state.", "The gap of a halide in r²SCAN+rVV10 is typically 25 to 35% too narrow, by our tests."], "values": {"sites": {"K": {"Vzz_1e21_V_per_m2": 0.61, "asymmetry": 0.13, "isotope": "39K", "quadrupole_coupling_size_MHz": 0.896, "highest_NQR_line_MHz": 0.449}, "Sn": {"Vzz_1e21_V_per_m2": -18.8, "asymmetry": 0.18}, "Cl1": {"Vzz_1e21_V_per_m2": -6.4, "asymmetry": 0.37, "Vzz_axis": "at 85° to its shortest bond (to Sn)", "isotope": "35Cl", "quadrupole_coupling_size_MHz": 12.6, "highest_NQR_line_MHz": 6.47}, "Cl2": {"Vzz_1e21_V_per_m2": -5.94, "asymmetry": 0.19, "Vzz_axis": "at 86° to its shortest bond (to Sn)", "isotope": "35Cl", "quadrupole_coupling_size_MHz": 11.7, "highest_NQR_line_MHz": 5.9}, "F": {"Vzz_1e21_V_per_m2": 8.83, "asymmetry": 0.05}}}, "structure": {"cell": {"a": 7.565, "b": 4.087, "c": 8.15, "beta": 107.07}, "sites": [["K", "2e", 0.1691, 0.25, 0.3736], ["Sn", "2e", 0.6425, 0.25, 0.1691], ["Cl", "2e", 0.1233, 0.25, 0.8745], ["Cl", "2e", 0.5326, 0.25, 0.6935], ["F", "2e", 0.8231, 0.25, 0.4114]], "relaxed_in": "r²SCAN+rVV10", "starting_structure": "a calculated one from the Alexandria database"}, "ground_state": {"method": "r²SCAN+rVV10", "program": "dft", "energy_above_hull_meV_per_atom": 0, "magnetic_order": "none"}, "notes_on_the_results": {"notes": ["By Löwdin's projections, Cl1's p orbital along the axis of Vzz holds 1.93 electrons, and the two across it 1.79 each on average; Cl2's p orbital along the axis of Vzz holds 1.93 electrons, and the two across it 1.81 each on average. These counts move charge from anions to cations, so they compare only between sites with like neighbours, and to about 0.03 electron. In our tests an imbalance of under 0.2 electron followed the gradient poorly."]}, "run_times": {"this_property": ["r²SCAN+rVV10 single point with electric field gradients (10 atoms, 168 k-points): 9 s on 16 vCPUs (Intel Xeon).", "r²SCAN+rVV10 single point (10 atoms, 168 k-points): 8 s on 16 vCPUs (Intel Xeon).", "Together these used 4.5 vCPU-minutes."]}}